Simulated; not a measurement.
{"formula": "MoSeS", "space_group": "R3m", "property": "point defect", "of": {"defect": "interstitial Se"}, "method": {"name": "HSE06 supercell at one k-point, with the atoms held where r²SCAN+rVV10 left them after a search in PBEsol, and corrected for its size", "program": "VASP 6.6.1, with our DFT code for the band gap and the permittivities, and pydefect 0.10.1 for the correction", "known_error": "This sort of defect wasn't checked systematically, but donors' levels deeper than 0.1 eV were 0.3 eV from measured ones on average, and anion vacancies' 0.5 eV."}, "notes": ["Charges from +2 to −2 were calculated, in a supercell of 48 atoms whose images lie 9.8 Å apart. There, at one mean-value k-point, away from Γ, VASP relaxed 23 defect structures with PBEsol, and then, with r²SCAN+rVV10, the best at each charge that the defect held. A relaxation stops, often at its first step in the second functional, once it is predicted to gain under 4 meV more in the first or 8 meV in the second, and that gain is counted. One that runs out of steps may have up to 50 meV left. The size correction (after Kumagai and Oba) uses a static permittivity of 6.6 to 16.0 by axis."], "caution": "Some of these results are doubtful; see the notes after them.", "values": {"host_band_gap_eV": 1.37, "stable_charges": [0], "transition_levels": []}, "structure": {"cell": {"a": 3.24, "c": 19.014}, "sites": [["Mo", "3a", 0, 0, 0], ["Se", "3a", 0, 0, 0.4223], ["S", "3a", 0, 0, 0.2534]], "relaxed_in": "r²SCAN+rVV10", "starting_structure": "a calculated one from the Open Quantum Materials Database"}, "ground_state": {"method": "r²SCAN+rVV10", "program": "our DFT code", "energy_above_hull_meV_per_atom": 7, "magnetic_order": "none"}, "notes_on_the_results": {"notes": ["VASP then ran HSE06 on two of the defect's structures and on the perfect cell, with the atoms held. Those are the states that were stable in r²SCAN or might become so, and the hybrid hasn't tested any other charge. The valence-band top is the perfect cell's highest level, moved by r²SCAN's step from its k-point to the true top, and the gap of 1.4 eV is HSE06's by our DFT code.", "The defect is neutral at every Fermi level, with no level found in the gap. No positive state was found to be stable in the gap (though the crossing (+1/0) lies only 0.18 eV inside the valence band). No negative state was found to be stable in the gap.", "Counting from the valence-band top, the study from r²SCAN+rVV10's energies, in the same gap, has no level in the gap.", "At a charge of 0, it has 3 Mo at 2.50 to 2.55 Å, and one S atom has moved 3.6 Å away from it.", "Only its likeliest places were calculated, so a lower one may have been missed. At a charge of 0 it has pushed one S so far that it may have taken that atom's site, and left that atom as the interstitial. The two may then cost less apart. Only the nearest neighbours are listed, so longer bonds may be left out.", "The remaining notes are on the crystal's structure and ground state.", "At its size, the gap in r²SCAN+rVV10 is typically 20 to 40% too narrow, by our tests, and can be under half the real one."]}, "run_times": {"this_property": ["Our DFT code, r²SCAN single point, 2 runs (3 atoms): 4 s (196 k-points) and 4 s (722 k-points) on 4 vCPUs (AMD EPYC).", "Our DFT code, r²SCAN single point with band energies, 3 runs (3 atoms): from 3 s (196 k-points, bands at 37 k-points) to 7 s (432 k-points, bands at 4 k-points) on 4 vCPUs (AMD EPYC), summing to 15 s.", "Our DFT code, HSE06 single point with band energies (3 atoms, 432 k-points, bands at 3 k-points): 31 s on 16 vCPUs (AMD EPYC).", "Our DFT code, r²SCAN DFPT Γ-point phonons, permittivity and Born charges with their ground state (3 atoms, 338 k-points, further k-points of its own for the field's response): 37 s on 4 vCPUs (AMD EPYC).", "pydefect, finite-size charge corrections, 19 runs: 2 to 3 s each on 4 vCPUs, summing to 45 s.", "Its runs, timed or not, include those on the perfect crystal, and the semilocal search for the defect's structures."]}}